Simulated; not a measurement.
{"formula": "ZnSeO3", "space_group": "C2/m", "property": "band gap", "method": {"name": "HSE06, without phonons or spin–orbit coupling, but for the values that name the coupling", "program": "dft", "known_error": "In our tests on crystals other than halides to which it gave 4 to 6 eV, HSE06 missed 14 measured band gaps by 0.4 eV on average, nearly always too narrow, and 28 edges of absorption by as much, either way."}, "notes": ["HSE06's band edges were sought on its k-mesh, at points where the ground state's bands lie at or near their edges, and where its own levels pointed to a narrower gap. So a place that symmetry doesn't fix is usually taken from those bands, and is only rough.", "Coordinates of k are in the reciprocal axes of the conventional cell."], "caution": "The crystal's structure or ground state is in some doubt; see the notes after the results.", "values": {"band_gap_eV": 4.48, "gap_type": "indirect", "valence_top_at": "near k = (0.66, 0, −0.2)", "conduction_bottom_at": "zone-boundary point k = (0, 1, 0)", "least_direct_gap_eV": 4.82, "least_direct_gap_at": "near k = (0.13, 0.99, 0.11)", "band_gap_with_spin_orbit_eV": 4.48}, "structure": {"cell": {"a": 4.991, "b": 8.565, "c": 6.724, "beta": 109.39}, "sites": [["Zn", "4g", 0, 0.1675, 0], ["Se", "4i", 0.3646, 0, 0.7006], ["O", "4i", 0.1041, 0, 0.8149], ["O", "8j", 0.0725, 0.3422, 0.8106]], "relaxed_in": "r²SCAN+rVV10", "starting_structure": "a calculated one from the Alexandria database"}, "ground_state": {"method": "r²SCAN+rVV10", "program": "dft", "energy_above_hull_meV_per_atom": 52, "band_gap_eV": 3.41, "magnetic_order": "none"}, "notes_on_the_results": {"notes": ["Spin–orbit coupling doesn't change the gap in r²SCAN on this structure, and so is taken not to change HSE06's.", "The remaining notes are on the crystal's structure and ground state.", "The crystal lies 52 meV per atom above another structure of this formula, a measured one (COD 9017370) in space group Pbca."]}, "run_times": {"this_property": ["HSE06 single point with band energies (10 atoms, 45 k-points, bands at 6 k-points): 14 s on 16 vCPUs (Intel Xeon).", "r²SCAN single point, 2 runs (10 atoms): 7 s (81 k-points) and 15 s (288 k-points) on 4 vCPUs (AMD EPYC).", "r²SCAN single point with band energies, 3 runs (10 atoms, 81 k-points): from 9 s (bands at 17 k-points) to 18 s (bands at 135 k-points) on 4 vCPUs (AMD EPYC), summing to 37 s.", "r²SCAN+SOC single point with band energies (10 atoms, 81 k-points, with a search for the band edges over many further k-points): 9 s on 16 vCPUs (AMD EPYC).", "Together these used 10 vCPU-minutes.", "Of these, the runs added for a study of the band edges with spin–orbit coupling (methods run: r²SCAN, r²SCAN+SOC) used 6.3 vCPU-minutes.", "A calculation may also rest on runs that weren't added for it."]}}